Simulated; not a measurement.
{"formula": "Na2LiTl3I6", "space_group": "C2/m", "property": "Bader charges", "method": {"name": "r²SCAN+rVV10, with Bader's analysis of the density", "program": "our DFT code", "known_error": "In our tests on over 100 crystals, our DFT code's and VASP's mean charges of an element differed by 0.01 e in the median, and by about 0.3 e at most, in perchlorates, where our DFT code's match a calculation with all the electrons."}, "notes": ["A Bader charge is not an oxidation state: in a salt it's usually smaller, and in an alloy it also counts how the atoms share the space.", "Our own script averages the atoms' charges, and gives any maximum of the density on a bond between two like atoms of a non-metal or metalloid to those atoms.", "The values leave out spin–orbit coupling.", "The remaining notes are on the crystal's structure and ground state.", "Without spin–orbit coupling, the gap in r²SCAN+rVV10 of a halide of Tl or Pb is typically about 10% too narrow.", "With spin–orbit coupling a gap in r²SCAN+rVV10 is usually too narrow, so it needn't be nearer the real one than the gap without."], "values": {"mean_charges_e": {"Na": 0.87, "Li": 0.92, "Tl": 0.59, "I": -0.73}, "mean_basin_volumes_Å3": {"Na": 10.2, "Li": 4.5, "Tl": 33.2, "I": 51.4}}, "structure": {"cell": {"a": 7.964, "b": 13.714, "c": 8.359, "beta": 108.43}, "sites": [["Na", "4g", 0, 0.3351, 0], ["Li", "2a", 0, 0, 0], ["Tl", "2d", 0, 0.5, 0.5], ["Tl", "4h", 0, 0.1728, 0.5], ["I", "4i", 0.2476, 0, 0.7749], ["I", "8j", 0.2309, 0.1601, 0.2135]], "relaxed_in": "r²SCAN+rVV10", "starting_structure": "a calculated one from the Alexandria database"}, "ground_state": {"method": "r²SCAN+rVV10", "program": "our DFT code", "energy_above_hull_meV_per_atom": 24, "magnetic_order": "none"}, "run_times": {"this_property": ["Our DFT code, r²SCAN+rVV10 single point with Bader charges (12 atoms, 100 k-points): 8 s on 16 vCPUs (AMD EPYC)."]}}